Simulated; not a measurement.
{"material": "amorphous SiO₂/largely crystalline HfO₂ with an oxide layer of 50% Na and 50% Tc, at 10.9×10¹⁴ cations/cm²", "family": "thinner and thicker dipole layers between amorphous silica and largely crystalline hafnia", "design": {"dopant": "Na", "codopant": "Tc", "share": 50, "cations": 12}, "added_cations_1e14_per_cm2": {"Na": 5.44, "Tc": 5.44}, "method": "Learned potentials made this structure. NEP89 quenched the two films, and PET-MAD relaxed them, and then, with every mass set to 25 u, melted the middle of the stack at 5000 K, held it at 3200 K for 4.5 ps, cooled it to 1400 K in 9 ps and then to 100 K, and relaxed it. r²SCAN at 500 eV (PAW, Γ point, dipole correction) then relaxed it for up to 12 steps, towards 0.12 eV/Å. Atoms tagged 0 stayed where the potentials put them, and those tagged 2 moved as one body. The undoped stacks' and crystalline oxides' values were calculated beforehand in the DFT code, with the same PAW files. A threshold shift is the vacuum step of a blank, which is the same stack with a layer of HfO₂, less this stack's. In trials with Tc alone, at eight cations a cell, no chain of bonds joined the silica to the hafnia in 8 of 11 cells. The shift of such a cell is that of two separate faces with the oxide between them, and not of a bonded gate stack. The blank's layer has as many cations as this one. What HSE06 adds to the blank is taken from a blank with eight. No cell was tested for whether bonds still join the silica to the hafnia.", "check_against_measurements": "At this dose the method failed its check. With La, Al and Y, mean shifts from the blank were 0.37 V off, where predicting no shift gives 0.29, though the three came out in the measured order. From the stack with no layer, which wasn't the check's zero, they were 0.20 V off. The measured values were interpolated or scaled from other doses, and the other elements and quantities are unchecked at this one. No measured shift was compared for Na. No measured shift was compared for Tc.", "limits": "There is no silicon channel, gate metal or fixed charge, and the layer was put at the interface by hand. The potentials have no explicit long-range electrostatics. PET-MAD's energies favour large dipoles more than r²SCAN's do, so it probably exaggerates differences between layers. The slab's free faces can set its gap. The melt's height is fixed by an assumed volume for each oxide, which the added thickness mostly repeats.", "note": "This is one small glass. Its step scatters from glass to glass by 0.6 to 1.2 V, depending on the layer, so only the mean of many is a prediction. A state's shares are as the DFT code divides it among the atoms, and another division would give other shares.", "zero_of_the_shifts": "The blank only adds HfO₂ to HfO₂, which should shift nothing, yet its vacuum step lies 0.41 ± 0.05 V from that of the stack with no layer, for an unknown cause. So the zero of these shifts is unsure by about that much, and those from the blank were mostly more negative than the measured ones.", "r2SCAN": {"vacuum_step_hafnia_less_silica_eV": -0.445, "slab_gap_eV": 1.192, "highest_filled_state_shares": {"O": 0.94, "Si": 0.0, "Hf": 0.05, "Tc": 0.0, "Na": 0.01}, "lowest_empty_state_shares": {"O": 0.46, "Si": 0.0, "Hf": 0.04, "Tc": 0.5, "Na": 0.0}, "threshold_shift_V": -0.992, "largest_force_left_eV_per_angstrom": 0.093, "dopants": {"Na": {"effective_coordination_number": 4.31, "oxygen_bond_angstrom": 2.38, "share_of_its_oxygens_on_Si": 0.19, "share_of_its_oxygens_on_Hf": 0.35}, "Tc": {"effective_coordination_number": 4.14, "oxygen_bond_angstrom": 1.74, "share_of_its_oxygens_on_Si": 0.0, "share_of_its_oxygens_on_Hf": 0.42}}, "Si_O_Si_bridges": 47, "oxygens_on_one_Si": 2, "O_O_bonds": 0}, "structure_from_the_learned_potentials": {"cell_angstrom": [10.5, 10.5, 32.0], "elements": "O O O O Si O Si O O O O O Si O O Si Si Si O Si Si O O O Si O Si O O Si O O O Si O O O O O Si Si O O Si O O O O O Si Si O O O O O O Si Si O Si O O O Si Si O O Si O O Si O Hf Hf O O O O O O O O O O O O Hf O O Hf Hf O O O Hf Hf O O Hf O Hf Hf O Hf Hf Hf Hf O O Hf O Hf O O O O O O O O O O Hf O O O O Hf Hf Hf Hf O O O O Hf O Hf O O Hf O O O Tc O Na O Na Tc Na O O O Na O O O O O O O O O O Na O Tc O Tc O Tc O O Na Tc O O O", "tags": "010011110010000101000110111100010010000011101100100010111111000110101101212112222211122112221222111211121121112222121111211121222112122222212111111111111111111111111111111111111111", "positions_angstrom": [[7.958, 3.794, 7.582], [6.05, 8.466, 9.992], [5.118, 6.359, 5.282], [9.864, 5.05, 6.032], [2.869, 9.803, 9.471], [0.903, 2.94, 9.819], [3.373, 4.088, 10.853], [6.242, 10.11, 11.974], [9.252, 0.925, 7.734], [0.346, 1.408, 5.601], [4.888, 4.338, 11.42], [6.62, 9.999, 7.596], [1.799, 3.466, 8.545], [5.679, 4.941, 7.371], [5.818, 0.955, 5.423], [0.169, 7.755, 11.978], [1.825, 1.175, 6.278], [5.933, 8.541, 11.635], [1.164, 7.209, 6.489], [4.845, 2.131, 5.974], [5.746, 4.946, 5.738], [6.553, 3.672, 9.624], [6.568, 2.281, 11.768], [1.703, 10.051, 6.284], [1.669, 1.87, 10.817], [2.854, 9.655, 13.482], [8.051, 6.378, 11.721], [5.013, 2.646, 15.906], [5.318, 7.782, 7.612], [0.31, 5.913, 7.063], [3.46, 8.271, 5.937], [4.528, 8.005, 12.259], [8.858, 8.914, 8.763], [5.643, 9.071, 8.545], [2.758, 8.913, 10.797], [2.117, 8.838, 8.362], [7.311, 4.863, 5.274], [4.976, 3.59, 5.222], [1.847, 2.175, 7.566], [2.095, 8.552, 6.764], [9.372, 7.49, 9.324], [10.252, 9.259, 12.371], [7.545, 0.583, 9.864], [9.296, 1.217, 6.104], [9.534, 6.644, 12.431], [3.267, 3.843, 9.179], [4.357, 10.012, 8.863], [9.771, 6.56, 8.089], [8.254, 6.664, 10.133], [6.4, 3.652, 8.055], [5.002, 7.804, 6.012], [8.697, 2.614, 5.528], [0.164, 7.645, 10.327], [8.28, 0.032, 5.555], [2.24, 0.714, 9.818], [8.614, 0.785, 12.263], [2.431, 5.28, 11.211], [8.866, 0.038, 9.046], [7.205, 0.825, 11.465], [1.669, 7.485, 12.563], [6.719, 10.214, 5.959], [3.318, 1.574, 5.7], [5.481, 2.404, 7.484], [10.052, 0.163, 10.136], [10.044, 0.241, 11.767], [8.514, 4.124, 6.086], [2.911, 2.64, 11.49], [6.064, 8.851, 5.334], [6.382, 3.797, 11.214], [7.046, 7.531, 12.253], [1.253, 4.799, 7.796], [2.977, 8.544, 12.386], [6.238, 2.397, 24.954], [8.496, 9.273, 22.682], [7.703, 2.394, 26.347], [7.172, 0.324, 16.264], [1.811, 8.15, 19.588], [0.985, 5.897, 24.958], [0.986, 9.402, 24.954], [0.988, 2.4, 24.964], [8.961, 9.41, 24.756], [3.749, 7.651, 26.713], [4.929, 0.595, 23.165], [7.332, 6.126, 20.775], [10.324, 2.462, 21.186], [6.556, 4.142, 26.776], [3.712, 9.411, 24.758], [3.571, 5.081, 18.941], [5.292, 2.496, 21.061], [3.748, 4.149, 26.724], [5.125, 7.645, 25.248], [7.708, 5.894, 26.346], [1.63, 8.702, 15.632], [1.311, 7.65, 26.766], [8.964, 2.398, 24.765], [5.119, 0.647, 25.246], [6.24, 4.163, 20.564], [9.783, 7.45, 19.415], [9.565, 0.173, 17.734], [10.37, 0.65, 25.249], [10.411, 0.801, 23.12], [3.545, 8.694, 18.988], [3.781, 9.554, 22.519], [6.561, 7.645, 26.772], [3.64, 5.765, 22.606], [0.937, 4.224, 21.458], [7.708, 9.399, 26.343], [4.098, 2.419, 22.602], [7.899, 0.689, 22.555], [10.012, 9.553, 21.27], [2.458, 5.897, 26.343], [6.235, 9.396, 24.958], [2.456, 2.398, 26.352], [8.995, 4.149, 26.72], [7.791, 5.697, 15.174], [1.304, 0.647, 26.775], [4.387, 7.657, 22.99], [4.446, 5.358, 20.81], [1.828, 6.235, 21.864], [9.888, 5.624, 21.082], [8.995, 0.646, 26.721], [10.123, 4.174, 23.189], [7.624, 4.013, 22.329], [8.483, 5.944, 22.651], [6.552, 0.647, 26.772], [7.426, 7.638, 22.964], [3.746, 0.65, 26.72], [1.307, 4.151, 26.778], [10.373, 7.65, 25.244], [8.857, 2.441, 22.641], [0.499, 7.619, 21.018], [10.372, 4.147, 25.252], [4.056, 9.768, 20.602], [8.962, 5.9, 24.76], [9.0, 7.651, 26.714], [3.715, 5.895, 24.76], [2.457, 9.402, 26.342], [3.713, 2.402, 24.766], [5.12, 4.144, 25.251], [9.98, 7.582, 22.961], [6.236, 5.893, 24.961], [8.74, 5.736, 19.347], [1.211, 0.632, 20.008], [7.96, 3.842, 19.532], [4.913, 5.367, 15.414], [9.337, 5.86, 15.849], [2.509, 1.0, 22.349], [0.306, 8.724, 17.773], [8.9, 2.503, 16.424], [1.529, 5.103, 13.182], [2.982, 9.751, 15.555], [5.702, 1.85, 17.972], [5.933, 9.289, 18.441], [2.949, 4.238, 17.05], [4.556, 9.066, 15.397], [5.711, 7.269, 16.296], [3.027, 3.748, 14.268], [5.245, 7.639, 20.334], [9.632, 7.517, 16.033], [2.572, 3.809, 22.474], [7.27, 6.972, 18.31], [2.716, 0.914, 15.381], [3.94, 6.88, 18.187], [0.751, 1.287, 12.02], [5.228, 4.029, 18.762], [7.619, 9.012, 20.595], [2.25, 6.77, 9.69], [9.643, 0.246, 14.914], [6.628, 8.134, 19.514], [7.452, 4.869, 11.858], [0.931, 0.331, 21.627], [1.8, 4.42, 19.671], [8.818, 0.797, 16.288], [1.756, 9.199, 22.081], [9.426, 5.133, 17.456], [9.725, 2.342, 18.898], [3.978, 3.97, 15.653], [3.109, 9.844, 17.453], [4.969, 4.213, 23.181], [0.018, 5.177, 14.834]]}, "structure_after_r2SCAN": {"cell_angstrom": [10.5, 10.5, 32.0], "elements": "O O O O Si O Si O O O O O Si O O Si Si Si O Si Si O O O Si O Si O O Si O O O Si O O O O O Si Si O O Si O O O O O Si Si O O O O O O Si Si O Si O O O Si Si O O Si O O Si O Hf Hf O O O O O O O O O O O O Hf O O Hf Hf O O O Hf Hf O O Hf O Hf Hf O Hf Hf Hf Hf O O Hf O Hf O O O O O O O O O O Hf O O O O Hf Hf Hf Hf O O O O Hf O Hf O O Hf O O O Tc O Na O Na Tc Na O O O Na O O O O O O O O O O Na O Tc O Tc O Tc O O Na Tc O O O", "tags": "010011110010000101000110111100010010000011101100100010111111000110101101212112222211122112221222111211121121112222121111211121222112122222212111111111111111111111111111111111111111", "positions_angstrom": [[7.958, 3.794, 7.582], [6.069, 8.471, 9.982], [5.118, 6.359, 5.282], [9.864, 5.05, 6.032], [2.869, 9.811, 9.474], [0.899, 2.942, 9.816], [3.381, 4.088, 10.84], [6.242, 10.113, 11.963], [9.252, 0.925, 7.734], [0.346, 1.408, 5.601], [4.889, 4.332, 11.413], [6.62, 9.999, 7.596], [1.799, 3.466, 8.545], [5.679, 4.941, 7.371], [5.818, 0.955, 5.423], [0.18, 7.76, 11.969], [1.825, 1.175, 6.278], [5.942, 8.542, 11.624], [1.164, 7.209, 6.489], [4.845, 2.131, 5.974], [5.746, 4.946, 5.738], [6.554, 3.677, 9.622], [6.58, 2.286, 11.761], [1.703, 10.051, 6.284], [1.673, 1.87, 10.809], [2.939, 9.645, 13.5], [8.056, 6.382, 11.707], [5.293, 3.062, 15.616], [5.318, 7.782, 7.612], [0.31, 5.913, 7.063], [3.46, 8.271, 5.937], [4.537, 7.979, 12.208], [8.858, 8.914, 8.763], [5.643, 9.071, 8.545], [2.748, 8.946, 10.81], [2.117, 8.838, 8.362], [7.311, 4.863, 5.274], [4.976, 3.59, 5.222], [1.847, 2.175, 7.566], [2.095, 8.552, 6.764], [9.376, 7.492, 9.324], [10.249, 9.257, 12.368], [7.549, 0.586, 9.861], [9.296, 1.217, 6.104], [9.541, 6.646, 12.404], [3.273, 3.825, 9.168], [4.357, 10.012, 8.863], [9.771, 6.56, 8.089], [8.255, 6.664, 10.121], [6.4, 3.652, 8.055], [5.002, 7.804, 6.012], [8.697, 2.614, 5.528], [0.17, 7.655, 10.318], [8.28, 0.032, 5.555], [2.242, 0.731, 9.792], [8.618, 0.786, 12.254], [2.434, 5.282, 11.174], [8.869, 0.038, 9.049], [7.208, 0.827, 11.462], [1.68, 7.495, 12.548], [6.719, 10.214, 5.959], [3.318, 1.574, 5.7], [5.481, 2.404, 7.484], [10.059, 0.161, 10.134], [10.049, 0.241, 11.767], [8.514, 4.124, 6.086], [2.911, 2.646, 11.479], [6.064, 8.851, 5.334], [6.386, 3.8, 11.211], [7.067, 7.546, 12.242], [1.253, 4.799, 7.796], [3.0, 8.546, 12.393], [6.546, 2.612, 24.962], [8.859, 9.502, 22.689], [8.011, 2.61, 26.355], [7.543, 1.021, 16.523], [2.204, 8.374, 19.601], [1.293, 6.112, 24.966], [1.293, 9.617, 24.962], [1.296, 2.615, 24.972], [9.269, 9.625, 24.765], [4.057, 7.866, 26.721], [5.174, 0.807, 23.164], [7.694, 6.365, 20.782], [10.746, 2.565, 21.259], [6.863, 4.358, 26.784], [4.02, 9.626, 24.766], [3.913, 5.229, 18.944], [5.669, 2.735, 21.08], [4.055, 4.364, 26.732], [5.433, 7.86, 25.256], [8.015, 6.109, 26.354], [1.898, 8.85, 15.781], [1.618, 7.865, 26.774], [9.271, 2.613, 24.773], [5.427, 0.862, 25.254], [6.62, 4.376, 20.524], [10.161, 7.712, 19.46], [10.045, 0.533, 17.704], [10.677, 0.865, 25.257], [10.681, 0.975, 23.137], [3.951, 8.871, 18.989], [4.072, 9.734, 22.517], [6.868, 7.86, 26.78], [4.011, 5.971, 22.606], [1.305, 4.474, 21.497], [8.015, 9.614, 26.351], [4.472, 2.655, 22.6], [8.197, 0.908, 22.552], [10.4, 9.866, 21.192], [2.765, 6.112, 26.351], [6.542, 9.612, 24.966], [2.764, 2.614, 26.36], [9.303, 4.364, 26.728], [7.932, 5.943, 15.46], [1.611, 0.862, 26.784], [4.719, 7.869, 22.981], [4.794, 5.532, 20.802], [2.196, 6.435, 21.85], [10.262, 5.858, 21.109], [9.302, 0.862, 26.73], [10.46, 4.367, 23.183], [7.977, 4.232, 22.324], [8.831, 6.167, 22.66], [6.86, 0.862, 26.78], [7.795, 7.87, 22.986], [4.053, 0.865, 26.728], [1.615, 4.366, 26.786], [10.68, 7.865, 25.253], [9.169, 2.636, 22.677], [0.895, 7.87, 21.03], [10.679, 4.362, 25.26], [4.396, 9.96, 20.622], [9.27, 6.115, 24.769], [9.307, 7.866, 26.722], [4.023, 6.11, 24.768], [2.764, 9.617, 26.35], [4.02, 2.617, 24.774], [5.427, 4.359, 25.26], [10.328, 7.845, 22.936], [6.544, 6.108, 24.969], [9.134, 5.976, 19.37], [1.537, 0.911, 19.921], [8.38, 4.092, 19.526], [4.837, 5.742, 15.096], [9.542, 6.226, 15.932], [2.747, 1.302, 22.244], [0.638, 9.002, 17.818], [9.629, 2.88, 16.332], [1.459, 5.067, 13.098], [3.288, 9.828, 15.558], [5.977, 2.196, 17.697], [6.289, 9.425, 18.459], [3.282, 4.438, 17.032], [4.811, 9.069, 15.292], [5.983, 7.301, 16.333], [2.981, 3.878, 14.27], [5.592, 7.818, 20.359], [9.741, 7.896, 16.107], [2.931, 4.028, 22.499], [7.64, 7.134, 18.349], [3.11, 0.989, 15.305], [4.288, 7.023, 18.214], [0.76, 1.282, 12.011], [5.59, 4.229, 18.738], [7.986, 9.197, 20.642], [2.273, 6.81, 9.711], [9.765, 0.473, 14.897], [6.994, 8.301, 19.56], [7.453, 4.877, 11.854], [1.204, 0.676, 21.561], [2.129, 4.513, 19.686], [9.238, 1.211, 16.322], [2.056, 9.496, 22.098], [9.917, 5.476, 17.487], [10.474, 2.729, 18.778], [4.101, 4.26, 15.484], [3.555, 10.009, 17.434], [5.324, 4.43, 23.192], [0.144, 5.622, 14.796]]}, "run_times": ["melt and quench of 2 cells with the learned potential PET-MAD, 64 runs (180 atoms): 3,535 to 6,091 s each on 4 vCPUs (AMD EPYC).", "r²SCAN relaxation, 128 runs (180 atoms): 208 to 1,401 s each on 16 vCPUs (AMD EPYC, Intel Xeon).", "HSE06 single point (180 atoms): 2,008 s on 16 vCPUs (AMD EPYC)."]}